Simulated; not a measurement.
{"formula": "RbVSe2", "space_group": "Fddd", "property": "magnetic ordering temperature, exchange couplings and magnons", "method": {"name": "r²SCAN linear response, with a classical Monte Carlo", "program": "The DFT code and UppASD 6.0.2"}, "notes": ["These values belong to the calculated collinear order, which may well not be the real one, and another order would have others.", "The spins are turned slightly, with all the electrons free to relax, and the energy is mapped on E = −Σ J e·e over pairs of unit vectors, so a positive J favours parallel spins.", "The model leaves out anisotropy, which can hold a collinear order against a small gain.", "The Curie–Weiss temperature is much rougher than an ordering temperature, and can have the wrong sign where couplings compete.", "A coupling's neighbours are the number of such pairs that an atom of its first site has, on average.", "An element's sites are numbered as they come in the structure.", "The remaining notes are on the crystal's structure and ground state.", "Without a U, the gap in r²SCAN+rVV10 of a compound with moments on an open d shell can be several times too narrow.", "r²SCAN+rVV10 can choose the wrong magnetic order, or give one to a crystal that really has none."], "caution": "Some of these results are doubtful; see the notes after them.", "values": {"neel_temperature_K": null, "mean_field_temperature_K": null, "curie_weiss_temperature_K": -0.64, "model_keeps_the_order": false, "magnon_bandwidth_meV": null, "mean_spins_with_what_they_induce_μB": {"V1": 1.25, "V2": 1.75}, "chief_couplings": [{"pair": "V1–V2", "distance_Å": 2.97, "neighbours": 1, "spins": "opposed", "J_meV": -124.3}, {"pair": "V1–V2", "distance_Å": 2.97, "neighbours": 1, "spins": "parallel", "J_meV": 113.1}, {"pair": "V1–V2", "distance_Å": 6.74, "neighbours": 1, "spins": "parallel", "J_meV": 1.1}, {"pair": "V1–V2", "distance_Å": 6.74, "neighbours": 1, "spins": "opposed", "J_meV": 0.8}, {"pair": "V1–V1", "distance_Å": 5.94, "neighbours": 2, "spins": "opposed", "J_meV": 15.8}, {"pair": "V1–V1", "distance_Å": 8.23, "neighbours": 2, "spins": "opposed", "J_meV": -0.8}, {"pair": "V1–V1", "distance_Å": 8.23, "neighbours": 2, "spins": "half opposed", "J_meV": -0.1}]}, "structure": {"origin_choice": 2, "cell": {"a": 5.937, "b": 13.489, "c": 24.203}, "sites": [["Rb", "16g", 0.125, 0.125, 0.3023], ["V", "8a", 0.125, 0.125, 0.125], ["V", "8b", 0.125, 0.125, 0.625], ["Se", "32h", 0.1211, 0.2756, 0.429]], "relaxed_in": "r²SCAN+rVV10", "starting_structure": "a calculated one from the Materials Project"}, "ground_state": {"method": "r²SCAN+rVV10", "program": "dft", "energy_above_hull_meV_per_atom": 64, "magnetic_order": "antiferromagnetic"}, "notes_on_the_results": {"notes": ["With all its spins parallel, the crystal lies 49 meV per spin above this order in r²SCAN+rVV10, which is far more than in the model. So its spins don't follow the model, and none of these values can be relied on.", "In this calculation it is an insulator.", "All of one atom's couplings add up to: V1 +210, V2 +240 meV. In such a sum each counts as positive where it favours this order. The model fades them out between 7 and 14 Å, and each sum is of the faded ones, though the chief couplings are given whole. Pairs that the crystal's symmetry relates have different couplings in this order, which no Heisenberg model on a rigid lattice would give. One cause may be that the order strains the cell, so that the pairs' lengths differ from those listed by up to 0.09 Å. The couplings are therefore averaged for all but the magnons, and then add up to: V1 −30.6, V2 +1.15 meV. In the model, parallel spins lie 9.2 meV per spin below this order, with the structure held.", "Cooled in UppASD, the model ends in a spiral or canted state, 23 meV per spin below this order. In that state the V1–V2 pairs at 2.97 Å that are parallel in this order have a mean cosine of −1.00, and the V1–V1 pairs at 5.94 Å that are opposed in this order have a mean cosine of +1.00.", "In a classical Monte Carlo (UppASD) the cooled state orders at 48 K, against 151 K in mean field. Since that state isn't the collinear order that was calculated, neither of its temperatures is given as a value. Couplings from small turns may not hold so far from the calculated order, so they suggest only that turning some spins would lower it. In one direction its order has next to no stiffness, since its layers or chains are hardly coupled or since couplings cancel, and a lone layer or chain of such spins never quite orders. So the Monte Carlo's figure is only an estimate: the temperature at which the order spreads across the finite sample that was simulated, or across one of its layers. Whether and where the real crystal orders would depend on its anisotropy and on quantum fluctuations, which are left out.", "The response is on a k-mesh of 40 points, with a smearing of 0.05 eV.", "With the same couplings, quantum spins that all had one S would have mean-field and Curie–Weiss temperatures (S + 1)/S times as large as these classical ones. But the model's moments differ in size, and if the real spins do too, no such factor holds.", "The remaining notes are on the crystal's structure and ground state.", "In its magnetic order, a distortion strains the crystal by up to 0.3% and shifts atoms by up to 0.09 Å, which is averaged out in the structure that is given."]}, "run_times": {"this_property": ["r²SCAN single point (32 atoms, 16 k-points, spin-polarised, light settings): 22 s on 16 vCPUs (AMD EPYC).", "r²SCAN single point with exchange couplings (32 atoms, 40 k-points, spin-polarised): 34 min on 60 vCPUs (Intel Xeon).", "UppASD, classical Heisenberg Monte Carlo temperature scan with the model's ground state and spin waves (8 spins and 404 couplings per cell, supercells of some thousands of spins): 6.9 min on 2 vCPUs (AMD EPYC).", "Together these used 35 vCPU-hours."]}}